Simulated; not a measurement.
{"formula": "C8H34Co4N4O18P6", "space_group": "P-1", "property": "effective masses", "method": {"name": "r²SCAN+rVV10 without spin–orbit coupling or phonons, as the bare bands' conductivity masses, averaged over each edge's carriers at 300 K", "program": "The DFT code and BoltzTraP2 26.3.1"}, "notes": ["A carrier's mass is the harmonic mean over directions.", "The distance to the next band is the least at one k-point, among the states within 0.1 eV of the edge.", "The moments are held in their order, which a real crystal may have lost at 300 K. Another order, even of nearly the same energy, can halve or double a heavy mass.", "Values are capped at 50 mₑ. A heavier mass is only rough, and the interpolation's noise can make it far too light.", "Coordinates of k are in the reciprocal axes of the conventional cell.", "The remaining notes are on the crystal's structure and ground state.", "Without a U, the gap in r²SCAN+rVV10 of a compound with moments on an open d shell can be several times too narrow.", "r²SCAN+rVV10 can choose the wrong magnetic order, or give one to a crystal that really has none."], "caution": "Some of these results are doubtful; see the notes after them.", "values": {"electron_mass_mₑ": "over 50", "electron_masses_by_direction_mₑ": {"at 16° from a": "over 50", "at 6° from c": "over 50", "at 5° from the normal to the ac plane": "over 50"}, "electron_mass_within_layers_mₑ": "over 50", "electron_density_of_states_mass_mₑ": 22, "effective_density_of_conduction_states_at_300_K_per_cm3": 2.5e+21, "conduction_bottom_at": "zone-boundary point k = (0.5, 0, 0.5)", "distance_to_the_next_conduction_band_of_its_spin_eV": 0.05, "hole_mass_mₑ": "over 50", "hole_masses_by_direction_mₑ": {"at 4° from b": "over 50", "at 17° from the normal to the bc plane": "over 50", "at 10° from the normal to the ab plane": "over 50"}, "hole_mass_within_layers_mₑ": "over 50", "hole_density_of_states_mass_mₑ": 21, "effective_density_of_valence_states_at_300_K_per_cm3": 2.4e+21, "valence_top_at": "zone-boundary point k = (0.5, 0.5, 0.5)", "distance_to_the_next_valence_band_of_its_spin_eV": 0.05}, "structure": {"cell": {"a": 7.608, "b": 8.712, "c": 11.851, "alpha": 75.55, "beta": 78.46, "gamma": 69.29}, "sites": [["N", "2i", 0.0527, 0.2241, 0.1778], ["N", "2i", 0.325, 0.013, 0.4637], ["H", "2i", 0.0228, 0.2363, 0.2658], ["H", "2i", 0.0263, 0.9935, 0.7764], ["H", "2i", 0.0591, 0.6279, 0.4452], ["H", "2i", 0.0788, 0.6808, 0.9764], ["H", "2i", 0.1124, 0.03, 0.0852], ["H", "2i", 0.123, 0.5328, 0.8849], ["H", "2i", 0.1456, 0.5309, 0.2588], ["H", "2i", 0.1326, 0.2248, 0.8168], ["H", "2i", 0.17, 0.2611, 0.1426], ["H", "2i", 0.1816, 0.0826, 0.4532], ["H", "2i", 0.2224, 0.9712, 0.2153], ["H", "2i", 0.2365, 0.6888, 0.8434], ["H", "2i", 0.2689, 0.8868, 0.6348], ["H", "2i", 0.2956, 0.086, 0.6236], ["H", "2i", 0.3529, 0.9028, 0.4347], ["H", "2i", 0.3905, 0.236, 0.4233], ["H", "2i", 0.4262, 0.1393, 0.3017], ["Co", "2i", 0.4653, 0.388, 0.6623], ["Co", "2i", 0.4752, 0.7623, 0.9857], ["C", "2i", 0.0934, 0.0452, 0.1756], ["C", "2i", 0.1075, 0.6615, 0.8865], ["C", "2i", 0.3505, 0.9699, 0.5901], ["C", "2i", 0.4431, 0.1165, 0.394], ["P", "2i", 0.1554, 0.6514, 0.5262], ["P", "2i", 0.3198, 0.5141, 0.1866], ["P", "2i", 0.3131, 0.1352, 0.8524], ["O", "2i", 0.0195, 0.7931, 0.585], ["O", "2i", 0.2144, 0.4849, 0.6125], ["O", "2i", 0.2975, 0.6844, 0.1059], ["O", "2i", 0.3277, 0.6994, 0.456], ["O", "2i", 0.3209, 0.205, 0.9568], ["O", "2i", 0.3221, 0.9522, 0.8835], ["O", "2i", 0.3435, 0.3753, 0.1219], ["O", "2i", 0.475, 0.4633, 0.2659], ["O", "2i", 0.4599, 0.1659, 0.7478]], "relaxed_in": "r²SCAN+rVV10", "starting_structure": "a measured one from the Crystallography Open Database"}, "ground_state": {"method": "r²SCAN+rVV10", "program": "dft", "energy_above_hull_meV_per_atom": 114, "magnetic_order": "antiferromagnetic", "kind_of_order_is_decided_in_this_method": false}, "notes_on_the_results": {"notes": ["The conduction band comes within 0.02 eV of its bottom at the zone-boundary point k = (0.5, 0.5, 0.5) too.", "Electrons, whose edge lies at the zone-boundary point k = (0.5, 0, 0.5): 410 mₑ at 16° from a, 660 at 6° from c and 2300 at 5° from the normal to the ac plane, with a harmonic mean of 680. Within the layers the mass runs from 660 mₑ at 3° from c to 1400 at 18° from b, with a harmonic mean of 910. Their band comes within 0.02 eV of that edge at the zone-boundary point k = (0.5, 0.5, 0.5), where the gap counts as direct. Their density-of-states mass, with all bands and valleys, is 21.5 mₑ. At the edge's own wavevector, the next band of its spin lies 0.08 eV higher. Among the states within 0.1 eV of the edge, that vertical distance falls to about 0.05 eV.", "Holes, whose edge lies at the zone-boundary point k = (0.5, 0.5, 0.5): 300 mₑ at 4° from b, 1300 at 17° from the normal to the bc plane and 3900 at 10° from the normal to the ab plane, with a harmonic mean of 680. Within the layers the mass runs from 300 mₑ along b to 3400 at 7° from the normal to the ab plane, with a harmonic mean of 550. Their density-of-states mass, with all bands and valleys, is 21.1 mₑ. At the edge's own wavevector, the next band of its spin lies 0.07 eV lower. Among the states within 0.1 eV of the edge, that vertical distance falls to about 0.05 eV.", "The gap of these bands, 2.35 eV, is well under HSE06's, 5.21, but HSE06 can overstate the gaps of such compounds, so either may be the nearer.", "The remaining notes are on the crystal's structure and ground state.", "The magnetic order is undecided, since the lowest states are too close to rank with confidence.", "The gap depends on the order: in r²SCAN+rVV10 and on the same k-points, another state, with a net moment of 3.0 μB per formula unit, has a gap that is 0.09 eV narrower."], "on_the_method": {"known_error": "We have no test on magnets or on bands as narrow as its electrons' and holes', whose masses depend strongly on the functional, and whose real carriers often hop as small polarons."}}, "run_times": {"this_property": ["r²SCAN+rVV10 single point with band energies, 4 runs (74 atoms, 60 k-points, spin-polarised): from 3.3 min (bands at 40 k-points) to 11 min (bands at 320 k-points) on 16 vCPUs (AMD EPYC), summing to 28 min.", "BoltzTraP2, band interpolation and Boltzmann transport (74 atoms, 20 bands, 46 irreducible k-points): 4 s on 4 vCPUs (AMD EPYC).", "Together these used 7.4 vCPU-hours."]}}